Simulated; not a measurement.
{"material": "GaN/Al₀.₆₂₅Ga₀.₃₇₅N on GaN(0001)", "family": "junctions of wurtzite nitrides and oxides", "design": {"substrate": "GaN", "face": "0001", "first": "GaN", "second": "Al0.625Ga0.375N"}, "junction": "GaN/Al₀.₆₂₅Ga₀.₃₇₅N on GaN(0001)", "substrate": "GaN", "face": "0001", "method": "VASP. Each layer is strained to the substrate's lattice and relaxed in r²SCAN+rVV10. Its band edges are HSE06's, plus the shift that spin–orbit coupling gives the valence edge in r²SCAN. A superlattice of the two, relaxed in r²SCAN, lines them up. An alloy's conduction edge is the centre of its lowest unfolded valley.", "check_against_measurements": {"summary": "Against ten measured wurtzite junctions, all with GaN or ZnO as one side, changes in the barrier for holes were worse than predicting none. That comes from ScAlN on GaN, which missed a second-hand value (Jin et al., 2020, as quoted by Lonergan et al., 2026) by 0.79 eV. Our DFT code gives the same barrier within 0.01, and the cause is unchecked. Scandium was left out of these rules after that was seen. The other nine missed by 0.07 on average, where their measured barriers average only 0.11 and none is over 0.25, so they miss the bar too. Of four barriers for electrons, two came out at about half the measured value, and one at over twice it. Larger barriers are unchecked, and the gaps weren't scored.", "properties": {"barrier for electrons": {"bar": "missed, with only four measured junctions against the six needed, which were 0.18 eV off on barriers that average 0.33", "least_change_taken_as_resolved": "0.35 eV"}, "barrier for holes": {"bar": "missed, with an error in a change of 0.25 eV, or 0.09 without one junction with scandium, where predicting no change has 0.17 and the bar is half of that", "least_change_taken_as_resolved": "0.35 eV"}}, "failed": {"barrier for holes, counting one junction with scandium, which was then left out of the family": "an error in a change of 0.25 eV, against a bar of 0.09 and 0.17 for predicting no change"}}, "limits": "The atoms are at rest and the interfaces abrupt. Each layer is taken as coherent and uniform, whether or not it could be grown so. This method's gaps are mostly too small, by up to about 0.3 eV in cubic III–V compounds, 0.5 in cubic II–VI ones and 0.9 in ZnO, so it can close a narrow gap that is really open. On this polar face the layers' polarisation gives them fields. The barriers are the steps at the interfaces, without those. An alloy's small cell can split its top valence bands without any strain, which lifts its valence edge. The small cell also mixes the valleys, so the conduction edge can lie 0.3 eV above the cell's lowest level, and is then uncertain by about 0.1. The line-up is the mean over two cuts of the alloy's cell, of which the first is shown.", "definition": "A barrier is the step in energy that a carrier meets in passing from the first layer into the second, as the mean of the superlattice's two interfaces. For electrons it is the second layer's conduction edge less the first's, and for holes the first layer's valence edge less the second's.", "barriers_eV": {"HSE06": {"electrons": 0.719, "holes": 0.367}, "HSE06 with spin–orbit coupling": {"electrons": 0.719, "holes": 0.369}}, "alignment_as_calculated": "of type I, with both carriers in the first layer", "fields_along_0001_in_the_superlattices_layers_MV_per_cm": [-2.9, 3.0], "first_layer": {"material": "GaN", "cell": "four atoms", "unstrained_a_by_Vegards_law_A": 3.182, "mean_strain_in_plane_percent": 0.0, "strain_along_growth_axis_percent": -0.0, "mean_tensile_stress_in_plane_GPa": 0.0, "mean_bond_lengths_A": {"Ga–N": 1.947}, "band_gap_eV": {"HSE06": 3.224, "HSE06 with spin–orbit coupling": 3.223}, "HSE06_valleys_above_conduction_edge_eV": {"Γ": [-0.0], "U": [2.18, 2.18, 2.18], "K": [3.11], "M": [3.15, 3.15, 3.15]}, "r2SCAN_splitting_of_top_two_valence_bands_eV": 0.004, "structure_before_relaxing": {"cell_A": [[3.182, 0.0, 0.0], [-1.591, 2.756, 0.0], [0.0, 0.0, 5.181]], "symbols": ["Ga", "N", "Ga", "N"], "positions_A": [[0.0, 1.837, 1.295], [0.0, 1.837, 3.238], [1.591, 0.919, 3.886], [1.591, 0.919, 0.648]]}, "structure_after_relaxing": {"cell_A": [[3.182, 0.0, 0.0], [-1.591, 2.756, 0.0], [0.0, 0.0, 5.181]], "symbols": ["Ga", "N", "Ga", "N"], "positions_A": [[0.0, 1.837, 1.291], [0.0, 1.837, 3.243], [1.591, 0.919, 3.881], [1.591, 0.919, 0.652]]}}, "second_layer": {"material": "Al0.625Ga0.375N", "cell": "one special quasirandom structure of 32 atoms", "unstrained_a_by_Vegards_law_A": 3.132, "mean_strain_in_plane_percent": 1.6, "strain_along_growth_axis_percent": -0.67, "mean_tensile_stress_in_plane_GPa": 7.4, "mean_bond_lengths_A": {"Al–N": 1.909, "Ga–N": 1.958}, "band_gap_eV": {"HSE06": 4.31, "HSE06 with spin–orbit coupling": 4.31}, "HSE06_valleys_above_conduction_edge_eV": {"Γ": [0.0], "U": [1.48, 1.5, 1.48], "K": [2.02], "M": [2.07, 2.17, 2.07]}, "r2SCAN_splitting_of_top_two_valence_bands_by_strain_and_the_cells_low_symmetry_eV": 0.2, "structure_before_relaxing": {"cell_A": [[6.364, 0.0, 0.0], [-3.182, 5.511, 0.0], [0.0, 0.0, 10.002]], "symbols": ["Al", "N", "Al", "N", "Al", "N", "Ga", "N", "Al", "N", "Ga", "N", "Ga", "N", "Al", "N", "Al", "N", "Al", "N", "Al", "N", "Ga", "N", "Al", "N", "Ga", "N", "Ga", "N", "Al", "N"], "positions_A": [[0.0, 1.837, 1.25], [0.0, 1.837, 3.126], [1.591, 0.919, 3.751], [1.591, 0.919, 0.625], [0.0, 1.837, 6.252], [0.0, 1.837, 8.127], [1.591, 0.919, 8.752], [1.591, 0.919, 5.626], [-1.591, 4.593, 1.25], [-1.591, 4.593, 3.126], [0.0, 3.674, 3.751], [0.0, 3.674, 0.625], [-1.591, 4.593, 6.252], [-1.591, 4.593, 8.127], [0.0, 3.674, 8.752], [0.0, 3.674, 5.626], [3.182, 1.837, 1.25], [3.182, 1.837, 3.126], [4.773, 0.919, 3.751], [4.773, 0.919, 0.625], [3.182, 1.837, 6.252], [3.182, 1.837, 8.127], [4.773, 0.919, 8.752], [4.773, 0.919, 5.626], [1.591, 4.593, 1.25], [1.591, 4.593, 3.126], [3.182, 3.674, 3.751], [3.182, 3.674, 0.625], [1.591, 4.593, 6.252], [1.591, 4.593, 8.127], [3.182, 3.674, 8.752], [3.182, 3.674, 5.626]]}, "structure_after_relaxing": {"cell_A": [[6.364, 0.0, 0.0], [-3.182, 5.511, 0.0], [0.0, 0.0, 10.031]], "symbols": ["Al", "N", "Al", "N", "Al", "N", "Ga", "N", "Al", "N", "Ga", "N", "Ga", "N", "Al", "N", "Al", "N", "Al", "N", "Al", "N", "Ga", "N", "Al", "N", "Ga", "N", "Ga", "N", "Al", "N"], "positions_A": [[0.0, 1.837, 1.245], [0.0, 1.796, 3.141], [1.591, 0.921, 3.728], [1.591, 0.924, 0.697], [-0.0, 1.832, 6.235], [-0.0, 1.876, 8.135], [1.591, 0.928, 8.77], [1.591, 0.957, 5.64], [-1.591, 4.59, 1.218], [-1.591, 4.634, 3.114], [-0.0, 3.675, 3.722], [0.0, 3.665, 0.653], [-1.591, 4.598, 6.261], [-1.591, 4.555, 8.224], [0.0, 3.667, 8.777], [0.0, 3.638, 5.671], [3.182, 1.837, 1.245], [3.182, 1.796, 3.141], [4.773, 0.921, 3.727], [4.773, 0.924, 0.697], [3.182, 1.832, 6.235], [3.182, 1.876, 8.135], [4.773, 0.928, 8.77], [4.773, 0.957, 5.64], [1.591, 4.59, 1.218], [1.591, 4.634, 3.114], [3.182, 3.675, 3.722], [3.182, 3.665, 0.653], [1.591, 4.598, 6.261], [1.591, 4.555, 8.224], [3.182, 3.667, 8.777], [3.182, 3.638, 5.671]]}}, "superlattice_before_relaxing": {"cell_A": [[6.364, 0.0, 0.0], [-3.182, 5.511, 0.0], [0.0, 0.0, 30.589]], "symbols": ["Ga", "N", "Ga", "N", "Ga", "N", "Ga", "N", "Ga", "N", "Ga", "N", "Ga", "N", "Ga", "N", "Ga", "N", "Ga", "N", "Ga", "N", "Ga", "N", "Ga", "N", "Ga", "N", "Ga", "N", "Ga", "N", "Ga", "N", "Ga", "N", "Ga", "N", "Ga", "N", "Ga", "N", "Ga", "N", "Ga", "N", "Ga", "N", "Al", "N", "Al", "N", "Al", "N", "Ga", "N", "Al", "N", "Ga", "N", "Ga", "N", "Al", "N", "Al", "N", "Al", "N", "Al", "N", "Ga", "N", "Al", "N", "Ga", "N", "Ga", "N", "Al", "N", "Al", "N", "Al", "N", "Al", "N", "Ga", "N", "Al", "N", "Al", "N", "Al", "N", "Ga", "N"], "positions_A": [[0.0, 1.837, 1.291], [-0.0, 1.837, 3.243], [1.591, 0.919, 3.881], [1.591, 0.919, 0.652], [0.0, 1.837, 6.471], [-0.0, 1.837, 8.423], [1.591, 0.919, 9.062], [1.591, 0.919, 5.833], [0.0, 1.837, 11.652], [-0.0, 1.837, 13.604], [1.591, 0.919, 14.243], [1.591, 0.919, 11.014], [-1.591, 4.593, 1.291], [-1.591, 4.593, 3.243], [-0.0, 3.674, 3.881], [0.0, 3.674, 0.652], [-1.591, 4.593, 6.471], [-1.591, 4.593, 8.423], [-0.0, 3.674, 9.062], [0.0, 3.674, 5.833], [-1.591, 4.593, 11.652], [-1.591, 4.593, 13.604], [-0.0, 3.674, 14.243], [0.0, 3.674, 11.014], [3.182, 1.837, 1.291], [3.182, 1.837, 3.243], [4.773, 0.919, 3.881], [4.773, 0.919, 0.652], [3.182, 1.837, 6.471], [3.182, 1.837, 8.423], [4.773, 0.919, 9.062], [4.773, 0.919, 5.833], [3.182, 1.837, 11.652], [3.182, 1.837, 13.604], [4.773, 0.919, 14.243], [4.773, 0.919, 11.014], [1.591, 4.593, 1.291], [1.591, 4.593, 3.243], [3.182, 3.674, 3.881], [3.182, 3.674, 0.652], [1.591, 4.593, 6.471], [1.591, 4.593, 8.423], [3.182, 3.674, 9.062], [3.182, 3.674, 5.833], [1.591, 4.593, 11.652], [1.591, 4.593, 13.604], [3.182, 3.674, 14.243], [3.182, 3.674, 11.014], [0.0, 1.837, 16.787], [0.0, 1.796, 18.684], [1.591, 0.921, 19.27], [1.591, 0.924, 16.239], [0.0, 1.832, 21.778], [-0.0, 1.876, 23.678], [1.591, 0.928, 24.312], [1.591, 0.957, 21.182], [-1.591, 4.59, 16.76], [-1.591, 4.634, 18.656], [-0.0, 3.675, 19.265], [0.0, 3.665, 16.196], [-1.591, 4.598, 21.803], [-1.591, 4.555, 23.767], [0.0, 3.667, 24.32], [0.0, 3.638, 21.214], [3.182, 1.837, 16.787], [3.182, 1.796, 18.684], [4.773, 0.921, 19.27], [4.773, 0.924, 16.239], [3.182, 1.832, 21.778], [3.182, 1.876, 23.678], [4.773, 0.928, 24.312], [4.773, 0.957, 21.182], [1.591, 4.59, 16.76], [1.591, 4.634, 18.656], [3.182, 3.675, 19.265], [3.182, 3.665, 16.196], [1.591, 4.598, 21.803], [1.591, 4.555, 23.767], [3.182, 3.667, 24.32], [3.182, 3.638, 21.214], [0.0, 1.837, 26.818], [0.0, 1.796, 28.714], [1.591, 0.921, 29.301], [1.591, 0.924, 26.27], [-1.591, 4.59, 26.791], [-1.591, 4.634, 28.687], [-0.0, 3.675, 29.296], [0.0, 3.665, 26.227], [3.182, 1.837, 26.818], [3.182, 1.796, 28.714], [4.773, 0.921, 29.301], [4.773, 0.924, 26.27], [1.591, 4.59, 26.791], [1.591, 4.634, 28.687], [3.182, 3.675, 29.296], [3.182, 3.665, 26.227]]}, "superlattice_after_relaxing": {"cell_A": [[6.364, 0.0, 0.0], [-3.182, 5.511, 0.0], [0.0, 0.0, 30.589]], "symbols": ["Ga", "N", "Ga", "N", "Ga", "N", "Ga", "N", "Ga", "N", "Ga", "N", "Ga", "N", "Ga", "N", "Ga", "N", "Ga", "N", "Ga", "N", "Ga", "N", "Ga", "N", "Ga", "N", "Ga", "N", "Ga", "N", "Ga", "N", "Ga", "N", "Ga", "N", "Ga", "N", "Ga", "N", "Ga", "N", "Ga", "N", "Ga", "N", "Al", "N", "Al", "N", "Al", "N", "Ga", "N", "Al", "N", "Ga", "N", "Ga", "N", "Al", "N", "Al", "N", "Al", "N", "Al", "N", "Ga", "N", "Al", "N", "Ga", "N", "Ga", "N", "Al", "N", "Al", "N", "Al", "N", "Al", "N", "Ga", "N", "Al", "N", "Al", "N", "Al", "N", "Ga", "N"], "positions_A": [[0.0, 1.828, 1.272], [0.0, 1.833, 3.235], [1.591, 0.92, 3.875], [1.591, 0.917, 0.613], [0.0, 1.837, 6.468], [-0.0, 1.837, 8.429], [1.591, 0.917, 9.06], [1.591, 0.919, 5.836], [-0.0, 1.838, 11.649], [-0.0, 1.837, 13.609], [1.591, 0.919, 14.242], [1.591, 0.917, 11.02], [-1.591, 4.602, 1.287], [-1.591, 4.596, 3.244], [0.0, 3.672, 3.869], [0.0, 3.675, 0.672], [-1.591, 4.592, 6.464], [-1.591, 4.592, 8.425], [-0.0, 3.674, 9.059], [0.0, 3.673, 5.831], [-1.591, 4.591, 11.651], [-1.591, 4.592, 13.613], [-0.0, 3.672, 14.251], [-0.0, 3.674, 11.018], [3.182, 1.828, 1.272], [3.182, 1.833, 3.235], [4.773, 0.92, 3.875], [4.773, 0.917, 0.613], [3.182, 1.837, 6.468], [3.182, 1.837, 8.429], [4.773, 0.917, 9.06], [4.773, 0.919, 5.836], [3.182, 1.838, 11.649], [3.182, 1.837, 13.609], [4.773, 0.919, 14.242], [4.773, 0.917, 11.02], [1.591, 4.602, 1.287], [1.591, 4.596, 3.244], [3.182, 3.672, 3.869], [3.182, 3.675, 0.672], [1.591, 4.592, 6.464], [1.591, 4.592, 8.425], [3.182, 3.674, 9.059], [3.182, 3.673, 5.831], [1.591, 4.591, 11.651], [1.591, 4.592, 13.612], [3.182, 3.672, 14.251], [3.182, 3.674, 11.018], [-0.0, 1.831, 16.774], [-0.0, 1.792, 18.671], [1.591, 0.923, 19.274], [1.591, 0.92, 16.207], [0.0, 1.834, 21.784], [0.0, 1.877, 23.679], [1.591, 0.929, 24.322], [1.591, 0.959, 21.181], [-1.591, 4.598, 16.768], [-1.591, 4.637, 18.656], [-0.0, 3.673, 19.265], [-0.0, 3.672, 16.217], [-1.591, 4.598, 21.808], [-1.591, 4.555, 23.766], [-0.0, 3.667, 24.327], [-0.0, 3.638, 21.21], [3.182, 1.831, 16.774], [3.182, 1.792, 18.671], [4.773, 0.923, 19.274], [4.773, 0.92, 16.207], [3.182, 1.834, 21.784], [3.182, 1.877, 23.679], [4.773, 0.929, 24.322], [4.773, 0.959, 21.181], [1.591, 4.598, 16.768], [1.591, 4.637, 18.656], [3.182, 3.673, 19.265], [3.182, 3.672, 16.217], [1.591, 4.598, 21.808], [1.591, 4.555, 23.766], [3.182, 3.667, 24.327], [3.182, 3.638, 21.21], [0.0, 1.84, 26.828], [0.0, 1.798, 28.718], [1.591, 0.918, 29.301], [1.591, 0.924, 26.275], [-1.591, 4.588, 26.801], [-1.591, 4.631, 28.689], [0.0, 3.676, 29.314], [-0.0, 3.666, 26.227], [3.182, 1.84, 26.828], [3.182, 1.798, 28.718], [4.773, 0.918, 29.301], [4.773, 0.924, 26.275], [1.591, 4.588, 26.801], [1.591, 4.631, 28.689], [3.182, 3.676, 29.314], [3.182, 3.666, 26.227]]}, "run_times": ["r²SCAN+rVV10 relaxation of a strained layer in VASP, 2 runs (4 to 32 atoms): 84 to 1,132 s each on 16 vCPUs (Intel Xeon).", "r²SCAN and HSE06 levels of a strained layer in VASP, 2 runs (4 to 32 atoms): 319 to 1,688 s each on 16 vCPUs (AMD EPYC).", "r²SCAN levels of a strained layer, without and with spin–orbit coupling, in VASP, 2 runs (4 to 32 atoms): 88 to 682 s each on 16 vCPUs (AMD EPYC, Intel Xeon).", "r²SCAN relaxation of the superlattice in VASP, 2 runs (96 atoms): 1,268 to 1,362 s each on 60 vCPUs (AMD EPYC)."]}